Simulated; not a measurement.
{"formula": "GaS", "space_group": "P6_3/mmc", "property": "point defect", "of": {"defect": "As on S's site"}, "method": {"name": "r²SCAN+rVV10 supercell at one k-point, searched from several starting structures in PBEsol, corrected for its size, and set against HSE06's band edges", "program": "VASP 6.6.1, with our DFT code for the band edges and the permittivity, and pydefect 0.10.1 for the correction", "known_error": "Twenty-four acceptors' levels were 0.26 eV from measured ones on average, and mostly too deep; formation energies were 0.5 eV off for Schottky and Frenkel pairs, nearly all in halides, and a like calculation of neutral oxygen vacancies was 0.8 eV off."}, "notes": ["Charges from +1 to −1 were calculated, in a supercell of 56 atoms whose images lie 9.5 Å apart. There, at one mean-value k-point, away from Γ, VASP relaxed seven defect structures with PBEsol, and then, with r²SCAN+rVV10, the best at each charge that the defect held. A relaxation stops, often at its first step in the second functional, once it is predicted to gain under 4 meV more in the first or 8 meV in the second, and that gain is counted. One that runs out of steps may have up to 50 meV left. The size correction (after Kumagai and Oba) uses a static permittivity of 5.4 to 9.5 by axis.", "Only the nearest neighbours are listed, so longer bonds may be left out.", "The remaining notes are on the crystal's structure and ground state.", "The gap in r²SCAN+rVV10 is typically 20 to 30% too narrow, by our tests."], "caution": "Some of these results are doubtful; see the notes after them.", "structure": {"cell": {"a": 3.581, "c": 15.507}, "sites": [["Ga", "4e", 0, 0, 0.1714], ["S", "4f", "1/3", "2/3", 0.1024]], "relaxed_in": "r²SCAN+rVV10", "starting_structure": "a calculated one from the Materials Project"}, "values": {"host_band_gap_eV": 2.4, "stable_charges": [0, -1], "transition_levels": [{"charges": "0/-1", "above_valence_band_eV": 0.52, "below_conduction_band_eV": 1.88}], "formation_energy_with_fermi_level_at_valence_band_top_eV": {"0": 1.41, "-1": 1.93}, "formation_energy_with_fermi_level_in_mid_gap_eV": 0.73, "growth_for_these_energies": {"favours_the_defect": "most", "chemical_potentials_from_elements_at_0_K_eV": {"As": -0.32, "S": -0.98}, "in_equilibrium_with": ["solid GaAs from the Materials Project"]}, "unpaired_electrons": {"0": 1, "-1": 0}, "capture_of_a_carrier": {"charge_before": 0, "captures": "electron", "zero_phonon_line_eV": 1.88, "relaxation_energy_eV": 0.26, "mean_phonon_energy_meV": 25, "huang_rhys_factor": 10.3, "classical_barrier_to_nonradiative_capture_eV": 2.6, "emission_peak_if_radiative_eV": 1.63, "emission_width_at_300_K_eV": 0.28}}, "ground_state": {"method": "r²SCAN+rVV10", "program": "our DFT code", "energy_above_hull_meV_per_atom": 0, "magnetic_order": "none"}, "notes_on_the_results": {"notes": ["Aligned by the mean electrostatic potential, HSE06's valence-band top lies 0.28 eV below r²SCAN+rVV10's, and its conduction-band bottom 0.21 eV above r²SCAN+rVV10's, whose gap is 1.91 eV with the supercell's settings. Unless it is said below, a deep level stays put while those edges move, so its depth changes by that edge's shift.", "At a charge of −1, it has 3 Ga at 2.39 Å, where S had 3 Ga at 2.33 Å, and lies 0.3 Å off the site. At a charge of 0, with one unpaired electron and 38% of the atoms' spin on one As, it has 3 Ga at 2.39 Å, where S had 3 Ga at 2.33 Å.", "At a charge of 0 the defect can capture an electron from the conduction-band bottom, which frees 1.88 eV. The atoms then move, by 3.4 amu^½ Å in mass-weighted distance, and give 0.26 eV to phonons, so the emission peaks at 1.63 eV. Of that relaxation, 0.08 eV is the correction for the cell's size, mostly for the ions' polarisation beyond it. The motion and its forces are only those within the cell. By the forces that set off that motion, the phonons' mean energy is 25 meV, and so the Huang–Rhys factor is 10. That makes the band 0.19 eV wide at half its height in the cold, and 0.28 eV at 300 K. The two states' parabolas cross 2.6 eV up, which is the classical barrier to capture without light. Any error in HSE06's gap passes into these energies. Stiff modes rule the phonons' mean energy, so the Huang–Rhys factor is a lower bound. In our tests in GaN, this method's emission peaks were 0.15 to 0.9 eV too low.", "These numbers aren't settled, and are only for information. With the Fermi level at the valence-band top, the formation energy came out at 2.03 eV at a charge of +1.", "With the Fermi level less than 0.47 eV below the conduction-band bottom its energy is below zero, so it would form until it had pushed the Fermi level back."]}, "run_times": {"this_property": ["Our DFT code, r²SCAN single point, 2 runs (8 atoms): 4 s (98 k-points) and 6 s (363 k-points) on 4 vCPUs (Intel Xeon 6975P-C).", "Our DFT code, r²SCAN single point with band energies, 5 runs (8 atoms): from 4 s (98 k-points, bands at 17 k-points) to 8 s (98 k-points, bands at 15 k-points) on 4 vCPUs, summing to 27 s.", "Our DFT code, HSE06 single point with band energies, 2 runs (8 atoms, 98 k-points): 15 s (bands at 1 k-point) and 34 s (bands at 2 k-points) on 16 vCPUs.", "Our DFT code, r²SCAN DFPT Γ-point phonons, permittivity and Born charges with their ground state (8 atoms, 128 k-points, 128-point k-mesh for the density and further k-points of its own for the field's response): 15 s on 16 vCPUs (AMD EPYC).", "pydefect, finite-size charge corrections, 8 runs: 2 to 3 s each on 4 vCPUs, summing to 17 s.", "Its runs, timed or not, include those on the perfect crystal, and any on an element, but not those behind its hull of competing phases."]}}